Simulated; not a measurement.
{"formula": "KFePuS3", "space_group": "P2_1/m", "property": "electric field gradients and quadrupole couplings", "method": {"name": "r²SCAN+rVV10", "program": "dft", "known_error": "In our tests on 74 crystals, none a known magnet or with a U, 83 quadrupole couplings lay typically 10% from the measured ones, but small ones can be far off, and in four salts with nearly degenerate d orbitals Fe's Mössbauer splittings were mostly 1.6 to 3 times too large."}, "notes": ["The gradients are for atoms at rest. Vzz is the tensor's principal value of largest size. A coupling is the size of eQVzz/h, for the isotope's tabulated quadrupole moment Q (Stone, IAEA, INDC(NDS)-0833, 2021). A site's number counts its element's sites in the structure's order.", "Spin–orbit coupling is left out, which can move the gradients at and beside Pu. In our tests it moved some heavy elements' by next to nothing, and Bi's in Bi₂Se₃ by over half.", "The gradients are those of the magnetic state, whose order, uneven filling of the orbitals or slight distortion can give a site a gradient or an asymmetry that the structure's symmetry forbids. Where it makes a site's atoms differ, the largest is given. An NQR line leaves out the hyperfine field of that order, which would split it.", "The remaining notes are on the crystal's structure and ground state.", "A partly filled 5f shell has several states in r²SCAN, and a calculation can end in one that is up to 0.1 eV per atom above the lowest, with another gap and another ranking of the magnetic orders.", "r²SCAN puts the filled 5f levels of plutonium too high and the empty ones too low, so the real gap may be much wider than r²SCAN's.", "r²SCAN+rVV10 can choose the wrong magnetic order, or give one to a crystal that really has none."], "caution": "The crystal's structure or ground state is in some doubt; see the notes after the results.", "structure": {"cell": {"a": 8.825, "b": 3.96, "c": 9.051, "beta": 105.32}, "sites": [["K", "2e", 0.1919, 0.25, 0.2222], ["Fe", "2e", 0.0715, 0.25, 0.5872], ["Pu", "2e", 0.6649, 0.25, 0.1606], ["S", "2e", 0.1164, 0.25, 0.847], ["S", "2e", 0.5518, 0.25, 0.8448], ["S", "2e", 0.8015, 0.25, 0.4798]], "relaxed_in": "r²SCAN+rVV10", "starting_structure": "a calculated one from the Alexandria database"}, "values": {"sites": {"K": {"Vzz_1e21_V_per_m2": -0.87, "asymmetry": 0.2, "Vzz_axis": "at 38° to its shortest bond (to S)", "isotope": "39K", "quadrupole_coupling_size_MHz": 1.27, "highest_NQR_line_MHz": 0.639}, "Fe": {"Vzz_1e21_V_per_m2": -6.4, "asymmetry": 0.56}, "Pu": {"Vzz_1e21_V_per_m2": null}, "S1": {"Vzz_1e21_V_per_m2": 2.72, "asymmetry": 0.21, "isotope": "33S", "quadrupole_coupling_size_MHz": 4.57, "highest_NQR_line_MHz": 2.3}, "S2": {"Vzz_1e21_V_per_m2": 0.52, "asymmetry": 0.65, "isotope": "33S", "quadrupole_coupling_size_MHz": 0.878, "highest_NQR_line_MHz": 0.469}, "S3": {"Vzz_1e21_V_per_m2": -3.2, "asymmetry": 0.16, "isotope": "33S", "quadrupole_coupling_size_MHz": 5.36, "highest_NQR_line_MHz": 2.69}}}, "ground_state": {"method": "r²SCAN+rVV10", "program": "dft", "energy_above_hull_meV_per_atom": 42, "magnetic_order": "antiferromagnetic", "kind_of_order_is_decided_in_this_method": false}, "notes_on_the_results": {"notes": ["In 10²¹ V/m², Vzz comes out as +20.4 (asymmetry 0.45) at Pu. That isn't given as a value, since the f shell may be partly filled, and this calculation can't be relied on for which of its orbitals are filled.", "The remaining notes are on the crystal's structure and ground state.", "The ground state's moments on plutonium are the spins alone, without the orbital moments that spin–orbit coupling brings. The real moments on plutonium, and their order, may be quite different, or they may vanish.", "The magnetic order is undecided, since the lowest states are too close to rank with confidence."]}, "run_times": {"this_property": ["r²SCAN+rVV10 single point with electric field gradients, 2 runs (24 atoms, spin-polarised): 2.6 min (320 k-points) and 3.2 min (162 k-points) on 16 vCPUs."]}}